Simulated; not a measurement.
{"formula": "AuTiF6", "space_group": "C2/m", "property": "band gap", "method": {"name": "HSE06, without phonons or spin–orbit coupling, but for the values that name the coupling", "program": "dft", "known_error": "We have no test on such magnets, and in our tests on 44 magnetic insulators of 3d metals HSE06 missed the measured gap by 0.7 eV on average."}, "notes": ["Whether the gap is direct is judged in the zone of the magnetic cell, which is twice as large as the crystal's primitive cell and folds its bands.", "That is with the moments along c, and is only an estimate, since a magnet's band edges may be other states in the two methods.", "The remaining notes are on the crystal's structure and ground state.", "r²SCAN+U+rVV10 can choose the wrong magnetic order, or give one to a crystal that really has none."], "structure": {"cell": {"a": 8.039, "b": 5.709, "c": 5.096, "beta": 112.02}, "sites": [["Au", "2a", 0, 0, 0], ["Ti", "2d", 0, 0.5, 0.5], ["F", "4i", 0.279, 0, 0.5198], ["F", "8j", 0.0809, 0.2662, 0.7878]], "relaxed_in": "r²SCAN+U+rVV10 (U = 1.4 eV on Ti)", "starting_structure": "a calculated one from the Alexandria database"}, "values": {"band_gap_eV": 3.07, "gap_type": "indirect", "least_direct_gap_eV": 3.12, "band_gap_with_spin_orbit_eV": 2.94, "sizes_of_the_largest_moments_within_atomic_spheres_μB": {"Au": 0.64}}, "ground_state": {"method": "r²SCAN+U+rVV10", "program": "dft", "energy_above_hull_meV_per_atom": 54, "band_gap_eV": 1.5, "band_gap_with_spin_orbit_eV": 1.37, "magnetic_order": "antiferromagnetic"}, "notes_on_the_results": {"notes": ["The gap with spin–orbit coupling is HSE06's, less the 0.13 eV that the coupling takes from the gap in r²SCAN+U+rVV10 on this structure."]}, "run_times": {"this_property": ["HSE06 single point with band energies (16 atoms, 36 k-points, bands at 8 k-points, spin-polarised): 38 s on 16 vCPUs (AMD EPYC)."]}}